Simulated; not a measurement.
{"material": "amorphous SiO₂/largely crystalline HfO₂ with an oxide layer of 50% Ca and 50% Sc", "family": "dipole layers between amorphous silica and largely crystalline hafnia", "design": {"dopant": "Sc", "codopant": "Ca", "share": 50}, "added_cations_1e14_per_cm2": {"Ca": 3.63, "Sc": 3.63}, "method": "Learned potentials made this structure. NEP89 quenched the two films, and PET-MAD relaxed them, and then, with every mass set to 25 u, melted the middle of the stack at 5000 K, held it at 3200 K for 4.5 ps, cooled it to 1400 K in 9 ps and then to 100 K, and relaxed it. r²SCAN at 500 eV (PAW, Γ point, dipole correction) then relaxed it for up to 12 steps, towards 0.12 eV/Å. Atoms tagged 0 stayed where the potentials put them, and those tagged 2 moved as one body. The undoped stacks' and crystalline oxides' values were calculated beforehand in the DFT code, with the same PAW files. A threshold shift is the vacuum step of a blank, which is the same stack with a layer of HfO₂, less this stack's.", "check_against_measurements": "This method missed its check: for six elements, differences between mean shifts were 0.32 V off, where 0.25 was allowed and predicting no change gives 0.44. That supports a large change's direction, and not its size. The other quantities are unchecked. No measured shift was compared for Ca. Measured with Sc alone, in other stacks: −0.05 V for a whole film of its oxide, with fixed charge taken out (Adachi et al., ECS Transactions 11(4), 157, 2007).", "limits": "There is no silicon channel, gate metal or fixed charge, and the layer was put at the interface by hand. The potentials have no explicit long-range electrostatics. PET-MAD's energies favour large dipoles more than r²SCAN's do, so it probably exaggerates differences between layers. The slab's free faces can set its gap. The melt's height is fixed by an assumed volume for each oxide, which the added thickness mostly repeats.", "note": "This is one small glass. Its step scatters from glass to glass by 0.6 to 1.2 V, depending on the layer, so only the mean of many is a prediction. A state's shares are as the DFT code divides it among the atoms, and another division would give other shares.", "zero_of_the_shifts": "The blank only adds HfO₂ to HfO₂, which should shift nothing, yet its vacuum step lies 0.26 ± 0.05 V from that of the stack with no layer, for an unknown cause. So the zero of these shifts is unsure by about that much, and those from the blank were mostly more negative than the measured ones.", "threshold_shift_of_all_cells_V": {"mean": -0.496, "standard_error": 0.076, "cells": 128, "mean_from_the_stack_with_no_layer": -0.231}, "r2SCAN": {"vacuum_step_hafnia_less_silica_eV": -1.415, "slab_gap_eV": 3.812, "highest_filled_state_shares": {"O": 0.94, "Si": 0.04, "Hf": 0.0, "Sc": 0.0, "Ca": 0.01}, "lowest_empty_state_shares": {"O": 0.28, "Si": 0.03, "Hf": 0.0, "Sc": 0.67, "Ca": 0.01}, "threshold_shift_V": -0.407, "largest_force_left_eV_per_angstrom": 0.668, "dopants": {"Ca": {"effective_coordination_number": 4.57, "oxygen_bond_angstrom": 2.32, "share_of_its_oxygens_on_Si": 0.69, "share_of_its_oxygens_on_Hf": 0.5}, "Sc": {"effective_coordination_number": 4.35, "oxygen_bond_angstrom": 2.045, "share_of_its_oxygens_on_Si": 0.53, "share_of_its_oxygens_on_Hf": 0.58}}, "Si_O_Si_bridges": 41, "oxygens_on_one_Si": 14, "O_O_bonds": 0}, "structure_from_the_learned_potentials": {"cell_angstrom": [10.5, 10.5, 29.0], "elements": "O O Si O O O O O O Si Si Si Si O O Si O Si O O O Si Si O O Si O O Si O O O O Si O Si Si O O Si O O O O O O O O Si O O O Si O O O O Si Si Si Si O Si Si O O O O O Si O O Hf O O Hf O Hf Hf O O O Hf Hf O O Hf O Hf O Hf O O O Hf O Hf O O O O O Hf O O O O O O O O O O O O O O O O Hf O O Hf Hf O O O Hf O O Hf Hf O O O Hf O O Hf Hf O Hf Hf Hf Sc O Ca O O O O O Ca Sc Ca O O Sc O Ca O Sc", "tags": "110010010100100011101110111010101001111001101001011001010110000100111010212121212121211122222212111112212222111211112111111211222211222212212122111111111111111111", "positions_angstrom": [[0.262, 3.02, 12.952], [4.592, 8.513, 10.086], [0.344, 5.976, 6.358], [9.718, 9.804, 5.547], [3.988, 4.445, 10.621], [4.152, 6.838, 8.045], [7.251, 0.693, 5.431], [2.714, 4.22, 14.967], [0.529, 8.757, 7.665], [7.161, 0.178, 11.462], [0.458, 9.596, 9.037], [3.5, 6.407, 6.618], [4.199, 7.846, 14.185], [6.832, 5.11, 6.908], [0.654, 3.058, 8.09], [5.507, 4.121, 6.776], [7.106, 0.039, 9.876], [9.744, 9.086, 11.57], [7.993, 5.686, 9.286], [6.113, 8.684, 8.05], [1.962, 1.976, 10.386], [4.924, 3.409, 9.887], [8.562, 7.416, 15.29], [4.323, 5.068, 6.161], [0.612, 9.695, 12.173], [2.016, 9.184, 11.428], [6.078, 4.568, 15.892], [5.189, 3.599, 8.284], [0.702, 2.092, 9.387], [5.562, 2.706, 5.904], [2.697, 8.328, 14.295], [8.28, 10.356, 7.634], [4.494, 1.87, 10.48], [6.818, 10.139, 8.317], [4.544, 0.043, 5.514], [3.17, 1.51, 11.38], [0.725, 6.485, 11.976], [5.902, 9.86, 12.033], [9.691, 9.174, 9.957], [5.759, 1.071, 6.068], [3.595, 9.379, 7.665], [4.509, 7.801, 12.557], [6.493, 3.457, 10.417], [9.48, 6.137, 7.288], [0.02, 5.212, 11.13], [8.721, 3.647, 7.638], [3.735, 7.748, 5.656], [1.819, 9.33, 9.839], [0.486, 8.895, 6.031], [10.028, 2.644, 10.393], [6.81, 7.442, 11.286], [1.92, 6.02, 6.836], [4.563, 8.34, 8.469], [8.47, 4.062, 11.95], [1.916, 9.595, 5.586], [6.114, 4.02, 12.996], [0.292, 7.362, 5.462], [5.492, 8.356, 11.438], [7.004, 3.26, 11.905], [8.717, 0.44, 6.163], [3.476, 9.358, 6.037], [0.119, 4.393, 5.879], [10.071, 3.192, 6.873], [10.089, 3.654, 11.674], [9.642, 1.796, 6.161], [0.574, 0.648, 8.661], [3.09, 10.365, 11.79], [8.516, 9.973, 12.128], [7.286, 1.652, 12.18], [8.234, 5.179, 7.775], [9.801, 7.46, 11.901], [5.866, 0.78, 7.664], [6.578, 5.688, 22.043], [8.501, 7.684, 18.942], [4.829, 6.801, 21.752], [6.8, 6.639, 18.2], [6.577, 4.314, 23.515], [4.776, 4.082, 19.38], [1.33, 3.024, 23.143], [4.649, 6.24, 14.41], [3.08, 4.315, 23.514], [6.628, 0.142, 19.959], [8.329, 8.274, 23.138], [3.039, 1.646, 17.765], [1.332, 9.529, 21.556], [5.204, 8.862, 14.993], [8.148, 3.951, 19.457], [1.29, 5.361, 17.894], [3.078, 5.688, 22.04], [3.078, 9.564, 23.515], [10.079, 0.441, 22.039], [10.079, 4.317, 23.515], [3.079, 1.874, 23.569], [6.579, 7.124, 23.567], [1.493, 9.565, 19.423], [1.33, 4.278, 21.559], [4.168, 4.942, 16.179], [10.083, 5.156, 19.898], [4.853, 5.824, 18.114], [1.385, 0.115, 17.751], [2.979, 5.445, 19.923], [8.327, 4.279, 21.56], [8.329, 3.024, 23.142], [0.962, 7.804, 18.671], [10.079, 1.876, 23.567], [3.078, 7.123, 23.565], [4.829, 1.552, 21.752], [10.079, 7.127, 23.566], [9.237, 2.506, 18.761], [1.3, 5.78, 13.244], [3.396, 8.444, 19.257], [8.327, 9.528, 21.555], [7.18, 7.261, 16.213], [10.088, 10.428, 19.786], [4.632, 0.356, 17.618], [3.078, 0.357, 19.864], [8.328, 6.803, 21.751], [1.187, 2.632, 17.982], [6.237, 8.699, 18.218], [6.769, 9.527, 16.198], [3.177, 6.722, 16.51], [6.406, 3.024, 19.344], [10.186, 1.278, 17.517], [6.578, 0.438, 22.042], [10.301, 1.73, 15.596], [3.121, 2.92, 19.646], [10.078, 9.567, 23.508], [1.33, 8.274, 23.139], [4.828, 9.526, 21.558], [1.33, 1.555, 21.752], [8.251, 9.62, 19.319], [1.388, 4.032, 19.413], [4.83, 4.276, 21.557], [6.58, 1.874, 23.568], [6.58, 9.565, 23.514], [4.829, 8.272, 23.141], [2.81, 1.52, 15.742], [8.329, 1.555, 21.751], [3.078, 0.438, 22.043], [2.768, 6.771, 18.403], [1.328, 6.804, 21.75], [4.859, 9.868, 19.293], [10.078, 5.689, 22.043], [4.83, 3.023, 23.141], [6.566, 5.482, 14.348], [8.417, 9.032, 14.997], [4.422, 0.582, 14.486], [4.094, 3.391, 17.459], [3.134, 2.204, 12.856], [8.296, 6.457, 14.01], [1.886, 7.532, 11.497], [6.644, 0.654, 15.177], [3.526, 4.701, 12.744], [8.228, 6.124, 11.084], [8.707, 0.779, 14.302], [8.252, 5.257, 17.9], [6.598, 5.58, 19.952], [9.995, 6.412, 18.177], [8.46, 10.387, 17.465], [1.41, 6.719, 15.202], [9.874, 7.033, 16.146], [1.619, 2.594, 14.57]]}, "structure_after_r2SCAN": {"cell_angstrom": [10.5, 10.5, 29.0], "elements": "O O Si O O O O O O Si Si Si Si O O Si O Si O O O Si Si O O Si O O Si O O O O Si O Si Si O O Si O O O O O O O O Si O O O Si O O O O Si Si Si Si O Si Si O O O O O Si O O Hf O O Hf O Hf Hf O O O Hf Hf O O Hf O Hf O Hf O O O Hf O Hf O O O O O Hf O O O O O O O O O O O O O O O O Hf O O Hf Hf O O O Hf O O Hf Hf O O O Hf O O Hf Hf O Hf Hf Hf Sc O Ca O O O O O Ca Sc Ca O O Sc O Ca O Sc", "tags": "110010010100100011101110111010101001111001101001011001010110000100111010212121212121211122222212111112212222111211112111111211222211222212212122111111111111111111", "positions_angstrom": [[0.27, 2.913, 12.968], [4.524, 8.488, 10.072], [0.344, 5.976, 6.358], [9.718, 9.804, 5.547], [3.812, 4.193, 10.636], [4.152, 6.838, 8.045], [7.251, 0.693, 5.431], [2.367, 3.707, 14.897], [0.529, 8.757, 7.665], [7.063, 0.04, 11.454], [0.458, 9.596, 9.037], [3.5, 6.407, 6.618], [3.934, 7.497, 13.962], [6.832, 5.11, 6.908], [0.654, 3.058, 8.09], [5.507, 4.121, 6.776], [7.058, -0.009, 9.876], [9.66, 8.985, 11.517], [8.028, 5.605, 9.311], [6.113, 8.684, 8.05], [1.967, 1.879, 10.37], [4.858, 3.294, 9.872], [8.156, 7.255, 15.076], [4.323, 5.068, 6.161], [0.538, 9.535, 12.165], [1.941, 9.02, 11.428], [5.711, 4.674, 16.127], [5.189, 3.599, 8.284], [0.712, 2.075, 9.382], [5.562, 2.706, 5.904], [2.518, 8.27, 13.933], [8.28, 10.356, 7.634], [4.507, 1.668, 10.289], [6.818, 10.139, 8.317], [4.544, 0.043, 5.514], [3.217, 1.331, 11.263], [0.587, 6.384, 11.965], [5.82, 9.706, 12.042], [9.664, 9.159, 9.919], [5.759, 1.071, 6.068], [3.595, 9.379, 7.665], [4.543, 7.45, 12.436], [6.383, 3.439, 10.53], [9.48, 6.137, 7.288], [-0.03, 5.063, 11.158], [8.721, 3.647, 7.638], [3.735, 7.748, 5.656], [1.789, 9.26, 9.842], [0.486, 8.895, 6.031], [10.023, 2.55, 10.398], [6.808, 7.432, 11.1], [1.92, 6.02, 6.836], [4.563, 8.34, 8.469], [8.418, 3.87, 11.981], [1.916, 9.595, 5.586], [6.121, 3.774, 13.19], [0.292, 7.362, 5.462], [5.452, 8.22, 11.376], [6.932, 3.125, 11.988], [8.717, 0.44, 6.163], [3.476, 9.358, 6.037], [0.119, 4.393, 5.879], [10.071, 3.192, 6.873], [10.032, 3.518, 11.709], [9.642, 1.796, 6.161], [0.574, 0.648, 8.661], [3.059, 10.178, 11.76], [8.422, 9.842, 12.1], [7.163, 1.495, 12.199], [8.234, 5.179, 7.775], [9.674, 7.355, 11.828], [5.866, 0.78, 7.664], [6.119, 5.026, 21.829], [8.02, 7.082, 18.646], [4.37, 6.139, 21.538], [6.288, 5.923, 17.783], [6.118, 3.653, 23.301], [4.312, 3.462, 19.168], [0.871, 2.362, 22.929], [4.148, 5.852, 14.292], [2.621, 3.653, 23.3], [6.152, -0.524, 19.763], [7.87, 7.612, 22.925], [2.707, 1.066, 17.523], [0.872, 8.867, 21.342], [4.873, 8.44, 14.883], [7.745, 3.436, 19.258], [0.803, 4.733, 17.737], [2.619, 5.026, 21.827], [2.619, 8.903, 23.301], [9.62, -0.221, 21.825], [9.62, 3.655, 23.302], [2.62, 1.212, 23.356], [6.12, 6.462, 23.354], [1.055, 8.964, 19.23], [0.871, 3.617, 21.345], [3.678, 4.557, 16.065], [9.61, 4.694, 19.715], [4.258, 5.278, 18.085], [0.948, -0.427, 17.575], [2.489, 4.763, 19.776], [7.868, 3.617, 21.346], [7.87, 2.362, 22.929], [0.492, 7.276, 18.374], [9.62, 1.214, 23.353], [2.619, 6.462, 23.352], [4.37, 0.89, 21.539], [9.62, 6.465, 23.353], [9.352, 2.203, 18.841], [1.041, 5.785, 13.348], [2.867, 7.802, 19.188], [7.868, 8.867, 21.341], [6.799, 6.943, 15.977], [9.641, 9.84, 19.571], [4.339, -0.312, 17.399], [2.66, -0.255, 19.614], [7.869, 6.141, 21.538], [0.888, 2.116, 17.401], [5.694, 7.959, 18.089], [6.154, 9.252, 16.206], [2.669, 6.281, 16.419], [6.042, 2.465, 19.083], [9.803, 0.739, 17.464], [6.119, -0.224, 21.828], [9.757, 1.231, 15.557], [2.602, 2.294, 19.316], [9.619, 8.905, 23.295], [0.871, 7.612, 22.925], [4.369, 8.864, 21.344], [0.871, 0.894, 21.538], [7.798, 8.961, 19.157], [0.746, 3.316, 19.126], [4.371, 3.615, 21.343], [6.121, 1.212, 23.355], [6.12, 8.903, 23.3], [4.37, 7.61, 22.927], [2.402, 0.887, 15.523], [7.87, 0.893, 21.537], [2.619, -0.224, 21.829], [2.247, 6.125, 18.341], [0.869, 6.142, 21.536], [4.404, 9.155, 19.137], [9.619, 5.027, 21.829], [4.371, 2.361, 22.927], [6.201, 5.372, 14.38], [7.982, 8.855, 14.898], [3.977, 0.163, 14.122], [3.787, 2.828, 17.201], [3.277, 1.967, 12.73], [7.873, 6.344, 13.735], [1.769, 7.361, 11.401], [6.066, 0.344, 15.16], [2.92, 4.249, 12.713], [8.087, 5.975, 11.143], [8.082, 0.507, 14.308], [7.89, 4.616, 17.637], [6.219, 4.964, 19.677], [9.52, 5.879, 17.936], [7.963, 9.988, 17.43], [1.034, 7.114, 15.137], [9.424, 6.762, 15.944], [1.065, 2.205, 14.901]]}, "run_times": ["melt and quench of 2 cells with the learned potential PET-MAD, 64 runs (162 atoms): 2,606 to 8,072 s each on 4 vCPUs (AMD EPYC, Intel Xeon).", "r²SCAN relaxation, 128 runs (162 atoms): 84 to 991 s each on 16 vCPUs (AMD EPYC, Intel Xeon).", "HSE06 single point, 4 runs (162 atoms): 425 to 813 s each on 16 vCPUs (AMD EPYC, Intel Xeon)."]}